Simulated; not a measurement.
{"formula": "NiAgSb4", "space_group": "P2_1/c", "property": "Bader charges", "method": {"name": "r²SCAN, with Bader's analysis of the density", "program": "our DFT code", "known_error": "In our tests on over 100 crystals, our DFT code's and VASP's mean charges of an element differed by 0.01 e in the median, and by about 0.3 e at most, in perchlorates, where our DFT code's match a calculation with all the electrons."}, "notes": ["A Bader charge is not an oxidation state: in a salt it's usually smaller, and in an alloy it also counts how the atoms share the space.", "Our own script averages the atoms' charges, and gives any maximum of the density on a bond between two like atoms of a non-metal or metalloid to those atoms.", "Electrons between the atoms, as in an electride, count as an atom's unless the density has a maximum there.", "The values leave out spin–orbit coupling."], "values": {"mean_charges_e": {"Ni": -0.26, "Ag": -0.24, "Sb": 0.12}, "mean_basin_volumes_Å3": {"Ni": 14.3, "Ag": 20.2, "Sb": 25.9}}, "structure": {"cell": {"a": 6.552, "b": 6.498, "c": 6.496, "beta": 90.5}, "sites": [["Ni", "2a", 0, 0, 0], ["Ag", "2d", 0.5, 0, 0.5], ["Sb", "4e", 0.1086, 0.1377, 0.639], ["Sb", "4e", 0.3533, 0.6165, 0.6137]], "relaxed_in": "r²SCAN", "starting_structure": "a calculated one from the Alexandria database"}, "ground_state": {"method": "r²SCAN", "program": "our DFT code", "energy_above_hull_meV_per_atom": 100, "magnetic_order": "none"}, "run_times": {"this_property": ["Our DFT code, r²SCAN single point with Bader charges (12 atoms, 320 k-points): 42 s on 16 vCPUs (Intel Xeon)."]}}